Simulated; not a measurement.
{"formula": "Zr6Cr7", "space_group": "C2/m", "property": "electric field gradients and quadrupole couplings", "method": {"name": "r²SCAN", "program": "dft", "known_error": "In our tests on 74 crystals, none a known magnet or with a U, 83 quadrupole couplings lay typically 10% from the measured ones, but small ones can be far off, and in four salts with nearly degenerate d orbitals Fe's Mössbauer splittings were mostly 1.6 to 3 times too large."}, "notes": ["The gradients are for atoms at rest. Vzz is the tensor's principal value of largest size. A coupling is the size of eQVzz/h, for the isotope's tabulated quadrupole moment Q (Stone, IAEA, INDC(NDS)-0833, 2021). A site's number counts its element's sites in the structure's order.", "The gradients are those of the magnetic state, whose order, uneven filling of the orbitals or slight distortion can give a site a gradient or an asymmetry that the structure's symmetry forbids. Where it makes a site's atoms differ, the largest is given. An NQR line leaves out the hyperfine field of that order, which would split it.", "The remaining notes are on the crystal's structure and ground state.", "r²SCAN puts the magnetic metals Cr, Fe and Co too low in energy beside many of their compounds, so one that has been made can seem unstable, most of all where that element is among its competing phases.", "r²SCAN can give a metal moments that are too large, or that the real one lacks, and can choose the wrong order.", "r²SCAN's large moments on Cr made several metals' volumes over 5% too large in our tests."], "caution": "Some of these results are doubtful; see the notes after them.", "structure": {"cell": {"a": 8.732, "b": 5.489, "c": 10.417, "beta": 108.6}, "sites": [["Zr", "4i", 0.1697, 0, 0.4998], ["Zr", "4i", 0.3501, 0, 0.0462], ["Zr", "4i", 0.4552, 0, 0.3571], ["Cr", "2a", 0, 0, 0], ["Cr", "4i", 0.0941, 0, 0.7743], ["Cr", "8j", 0.1539, 0.2508, 0.2151]], "relaxed_in": "r²SCAN", "starting_structure": "a calculated one from the Alexandria database"}, "values": {"sites": {"Zr1": {"Vzz_1e21_V_per_m2": 8.73, "asymmetry": 0.85, "isotope": "91Zr", "quadrupole_coupling_size_MHz": 37.2, "highest_NQR_line_MHz": 10.1}, "Zr2": {"Vzz_1e21_V_per_m2": 2.13, "asymmetry": 0.31, "isotope": "91Zr", "quadrupole_coupling_size_MHz": 9.08, "highest_NQR_line_MHz": 2.67}, "Zr3": {"Vzz_1e21_V_per_m2": 9.26, "asymmetry": 0.69, "isotope": "91Zr", "quadrupole_coupling_size_MHz": 39.4, "highest_NQR_line_MHz": 11.0}, "Cr1": {"Vzz_1e21_V_per_m2": 2.09, "asymmetry": 0.72, "Vzz_axis": "along a", "isotope": "53Cr", "quadrupole_coupling_size_MHz": 7.59, "highest_NQR_line_MHz": 4.11}, "Cr2": {"Vzz_1e21_V_per_m2": 1.7, "asymmetry": 0.2, "Vzz_axis": "at 39° to its shortest bond (to Cr)", "isotope": "53Cr", "quadrupole_coupling_size_MHz": 6.16, "highest_NQR_line_MHz": 3.1}, "Cr3": {"Vzz_1e21_V_per_m2": 1.93, "asymmetry": 0.61, "Vzz_axis": "at 36° to its shortest bond (to Cr)", "isotope": "53Cr", "quadrupole_coupling_size_MHz": 7.0, "highest_NQR_line_MHz": 3.71}}}, "ground_state": {"method": "r²SCAN", "program": "dft", "energy_above_hull_meV_per_atom": 126, "magnetic_order": "antiferromagnetic"}, "notes_on_the_results": {"notes": ["By Löwdin's projections, Cr1's d orbitals hold 5.06 electrons, and dxy + dx²−y² − (dxz + dyz)/2 − dz² is +0.06, with z along the axis of Vzz; Cr2's d orbitals hold 5.03 electrons, and dxy + dx²−y² − (dxz + dyz)/2 − dz² is −0.10, with z along the axis of Vzz; Cr3's d orbitals hold 5.02 electrons, and dxy + dx²−y² − (dxz + dyz)/2 − dz² is −0.06, with z along the axis of Vzz. These counts move charge from anions to cations, so they compare only between sites with like neighbours, and to about 0.03 electron. A positive imbalance makes Vzz more positive, but uneven p orbitals, which aren't counted, often outweigh it.", "At Zr1, Zr2 and Zr3, a coarser mesh of k-points may change the gradient by up to a quarter, or by 0.04 × 10²¹ V/m² where it is small.", "Where the asymmetry is near 1, Vzz's sign and axis say little.", "The remaining notes are on the crystal's structure and ground state.", "The crystal's relaxation began in space group R-3m with 13 atoms in the primitive cell, and didn't keep that symmetry.", "A non-collinear magnetic order, of which none was calculated, is likely to be lower."]}, "run_times": {"this_property": ["r²SCAN single point with electric field gradients, 2 runs (26 atoms, spin-polarised): 91 s (128 k-points) and 3.9 min (240 k-points) on 16 vCPUs (Intel Xeon).", "r²SCAN single point (26 atoms, 200 k-points, spin-polarised): 3.7 min on 16 vCPUs (Intel Xeon).", "Together these used 2.4 vCPU-hours."]}}